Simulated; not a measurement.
{"material": "amorphous Hf₅₉La₄₁ oxide", "nominal_atomic_percent": {"Hf": 21.11, "La": 14.67, "O": 64.22}, "how_its_cells_were_made": "The learned potential PET-MAD-S 1.6 cooled 6 melts of about 100 atoms (starting temperature 4400 to 4500 K) at 97 to 300 K/ps, with its pressure corrected to DFT's, to 45% of their starting temperature, and then to 300 K in a few ps. VASP, in r²SCAN+rVV10 without spin, then relaxed each glass's atoms and volume at 0 K. Springs kept the hot anions from pairing. So fast a quench leaves more disorder than a real glass has, and the composition may really crystallise or unmix.", "cell": "Number 1 of 6. One cell's values scatter about the glass's.", "atoms_in_the_cell": {"Hf": 21, "La": 14, "O": 63}, "structure": {"method": "A learned potential's quench, last relaxed in r²SCAN+rVV10 by our DFT code.", "cubic_cell_side_angstrom": 11.13, "positions_angstrom": {"Hf": [[11.12, 2.27, 5.96], [10.37, 9.52, 9.98], [4.5, 7.85, 9.74], [7.37, 8.99, 8.91], [8.83, 0.67, 8.58], [9.77, 3.73, 2.54], [4.82, 4.51, 2.33], [4.14, 3.69, 5.5], [10.34, 8.49, 3.47], [1.22, 6.39, 8.93], [6.1, 6.69, 7.01], [4.26, 8.33, 3.4], [3.88, 0.55, 10.88], [2.65, 0.17, 5.43], [5.66, 1.55, 7.72], [7.72, 3.52, 5.02], [2.15, 2.83, 8.0], [1.39, 9.81, 1.46], [9.77, 0.47, 2.51], [2.94, 7.37, 6.24], [5.53, 9.78, 6.12]], "La": [[1.94, 2.47, 2.91], [8.73, 10.48, 5.63], [2.19, 6.35, 1.55], [5.66, 0.93, 3.37], [9.85, 7.49, 6.93], [9.16, 4.02, 8.37], [7.52, 9.49, 1.14], [4.37, 4.37, 10.06], [1.99, 10.1, 8.44], [0.3, 1.68, 10.7], [7.38, 6.91, 3.87], [9.84, 6.33, 0.44], [0.83, 5.43, 4.66], [7.22, 2.11, 0.02]], "O": [[2.2, 4.58, 9.05], [5.16, 1.73, 9.75], [2.51, 7.22, 4.25], [2.0, 3.5, 6.04], [3.22, 3.94, 1.18], [3.65, 1.74, 4.53], [5.52, 8.61, 7.92], [6.1, 8.84, 2.88], [0.04, 3.37, 4.18], [3.07, 8.77, 1.87], [0.28, 10.33, 3.03], [3.86, 9.93, 9.99], [6.12, 2.6, 6.01], [9.97, 6.77, 4.56], [7.41, 2.26, 8.45], [10.54, 9.13, 5.39], [6.22, 8.51, 10.53], [5.92, 3.99, 0.73], [8.2, 4.65, 3.44], [8.88, 9.93, 3.33], [0.09, 5.09, 2.23], [4.33, 0.15, 6.89], [0.43, 7.97, 1.92], [6.6, 10.97, 4.99], [10.41, 5.81, 8.82], [1.16, 6.46, 6.73], [6.9, 10.86, 7.63], [2.9, 7.64, 8.39], [8.81, 7.61, 2.19], [2.31, 0.58, 1.16], [7.76, 7.09, 8.17], [10.83, 0.14, 9.09], [3.16, 4.38, 3.77], [2.5, 9.37, 6.25], [9.36, 2.14, 9.91], [10.86, 2.08, 1.85], [4.96, 6.42, 2.78], [4.2, 5.59, 6.28], [9.07, 4.08, 0.72], [8.89, 8.28, 10.5], [0.26, 8.33, 8.64], [9.64, 1.14, 6.74], [4.16, 3.01, 7.57], [0.89, 6.48, 10.86], [7.97, 10.75, 10.1], [5.32, 6.13, 8.81], [2.46, 1.57, 9.66], [0.14, 2.99, 7.97], [1.7, 0.99, 7.05], [1.18, 9.55, 10.65], [7.34, 8.38, 5.91], [4.13, 10.2, 4.34], [0.99, 1.02, 4.63], [7.1, 5.34, 5.88], [3.8, 6.51, 10.99], [4.88, 7.89, 5.47], [7.95, 0.72, 1.69], [5.31, 0.63, 1.1], [5.69, 3.47, 3.78], [8.83, 2.01, 3.87], [9.16, 9.63, 8.07], [10.34, 10.71, 0.7], [9.41, 3.72, 6.11]]}}, "density": {"method": "The volume that VASP's r²SCAN+rVV10 gave after the learned potential's quench.", "known_error": "It was 4% from the measured density (root mean square) in 45 oxide glasses and dense films.", "g_per_cm3": 8.07}, "thermal_conductivity": {"method": "Calculated by the harmonic theory of Allen and Feldman, in r²SCAN+rVV10 without spin, by our plane-wave PAW DFT code. That relaxed the cell's atoms again at its volume, to 0.003 eV/Å, and found its force constants by perturbation theory, at 500 eV and Γ. They were interpolated to 4×4×4 wavevectors, with the long-ranged forces of the Born charges. A mode's diffusivity sums its couplings to the others by the heat flux, and we gave that sum's delta function a Gaussian's standard deviation of 0.98 meV, which is four spacings of the lower half of the modes. The modes have Bose–Einstein statistics, and the structure is frozen at every temperature. Anharmonicity, the long free paths of sound waves, any electrons' heat and a film's interfaces are left out.", "known_error": "It usually reads low, and it failed its check on films. For about 55 bulk oxide glasses at room temperature, it gave a median 0.8 of the measured value, and 0.65 to 1.1 for eight in ten. About a quarter of those were measured as diffusivities, which we multiplied by our own heat capacities. For 19 oxide and nitride films the median was 0.8 too, but that range was 0.5 to 1.6, and it predicted the changes between one laboratory's films no better than assuming none. In–Zn and In–Ga–Zn oxides read 0.45 to 0.75, and no oxide of Hf or Zr could be checked. Other temperatures are nearly unchecked, and the cold values can be much lower still, as Si₃N₄'s was at 100 K.", "at_300_k_w_per_m_k": 0.767, "along_x_y_and_z_at_300_k_w_per_m_k": [0.758, 0.738, 0.806], "by_temperature_w_per_m_k": {"100 K": 0.41, "150 K": 0.55, "200 K": 0.65, "250 K": 0.719, "300 K": 0.767, "400 K": 0.826, "500 K": 0.858, "600 K": 0.876}}, "dielectric_response": {"method": "Perturbation theory in r²SCAN+rVV10 by our DFT code, on a shifted 2×2×2 mesh, with the ions' part from the harmonic modes at Γ. One soft mode can dominate that part in a cell.", "known_error": "These weren't themselves checked against measurements. In 356 oxide cells both constants were a median 2% above those of a method in VASP, whose static constant erred by about 25% against measured oxides. That one was 1.6 to 1.8 times too high for five of nine films with much La or Zr, and only 0.4 to 0.6 of the four highest measured constants, those of Nb₂O₅, SrTa₂O₆, LaLuO₃ and a bismuth borate.", "electronic_dielectric_constant": 4.31, "static_dielectric_constant": 21.7, "mean_born_charges_e": {"Hf": 4.87, "La": 4.21, "O": -2.56}}, "notes_on_the_results": {"remarks": ["1 of the 6 melts showed Bragg peaks at first, and ended amorphous only when cooled again, faster."]}, "run_times": ["r²SCAN+rVV10 relaxation, perturbation theory with a field and Allen–Feldman sums in our DFT code (98 atoms): 827 s on 16 vCPUs (AMD EPYC)."]}